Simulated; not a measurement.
{"formula": "VCoNiAl", "space_group": "F-43m", "property": "relaxed structure and formation energy", "method": {"name": "r²SCAN", "program": "dft", "known_error": "On magnetic metals in our tests, it missed measured formation enthalpies by 0.08 eV per atom and volumes by 2% on average. Its competing phases and elements may have used any of our builds. Put on one zero, their energies agreed within 0.13 meV per atom in nine of ten, but about one magnetic run in fifty ended in another state."}, "notes": ["A learned potential took the relaxation's first steps, and DFT finished it. No distortion of lower symmetry was looked for, except any that an order of spins or orbitals brings, so the crystal may be unstable against one.", "The hull is built from a list of measured and predicted phases of these elements, in the same method. Most of those were relaxed by a learned potential and then loosely by DFT, which in a few left the potential's cell as it was.", "In our tests the cohesive energies of 22 transition metals missed by 0.4 eV per atom on average, and a compound carries its elements' errors in proportion.", "The states at the Fermi level are averaged over about 0.1 eV.", "Our list of phases has no other structure of this formula, so none was compared.", "r²SCAN puts the magnetic metals Cr, Fe and Co too low in energy beside many of their compounds, so one that has been made can seem unstable, most of all where that element is among its competing phases. In our tests, the formation energies of CoSb, Co₂P, Zr₂Co, HfCo₂, FeGe, FeSi and Cr₃Si lay about 0.1 to 0.2 eV per atom above measured ones, but those of Pt's alloys with Cr or Fe (CrPt₃, FePt, FePt₃ and Fe₃Pt) lay about as far below.", "r²SCAN can give a metal moments that are too large, or that the real one lacks, and can choose the wrong order."], "structure": {"cell": {"a": 5.765}, "sites": [["V", "4a", 0, 0, 0], ["Co", "4c", 0.25, 0.25, 0.25], ["Ni", "4d", 0.75, 0.75, 0.75], ["Al", "4b", 0.5, 0.5, 0.5]], "relaxed_in": "r²SCAN", "before_relaxation": {"source": "a calculated one from the Alexandria database", "space_group": "F-43m", "cell": {"a": 5.774}, "sites": [["V", "4a", 0, 0, 0], ["Co", "4c", 0.25, 0.25, 0.25], ["Ni", "4d", 0.75, 0.75, 0.75], ["Al", "4b", 0.5, 0.5, 0.5]]}}, "values": {"formation_energy_eV_per_atom": -0.406, "energy_above_hull_meV_per_atom": 33, "cohesive_energy_eV_per_atom": 4.82, "band_gap_eV": 0.0, "states_at_fermi_level_per_eV_per_atom": 0.81, "unenhanced_sommerfeld_coefficient_mJ_per_K2_per_mol_of_atoms": 1.91, "density_g_per_cm3": 6.78, "volume_Å3_per_atom": 11.98, "magnetic_order": "ferromagnetic", "kind_of_order_is_decided_in_this_method": true, "net_moment_μB_per_formula_unit": 3.0, "dimensions_of_bonding": 3, "is_polar": false, "nearest_neighbours_Å": {"Co–Al": 2.5, "V–Co": 2.5, "V–Ni": 2.5}, "neighbours": {"V": "4 Ni at 2.50 Å, 4 Co at 2.50 Å and 6 Al at 2.88 Å", "Co": "4 V at 2.50 Å, 4 Al at 2.50 Å and 6 Ni at 2.88 Å", "Ni": "4 V at 2.50 Å, 4 Al at 2.50 Å and 6 Co at 2.88 Å", "Al": "4 Co at 2.50 Å, 4 Ni at 2.50 Å and 6 V at 2.88 Å"}, "lowest_mixture_of_other_formulas": [{"formula": "Co2VAl", "space_group": "Fm-3m", "share_of_atoms": 0.5, "formation_energy_eV_per_atom": -0.439, "structure_is_from": "the Materials Project"}, {"formula": "NiAl", "space_group": "Pm-3m", "share_of_atoms": 0.25, "formation_energy_eV_per_atom": -0.676, "structure_is_from": "the Materials Project"}, {"formula": "V3Ni2", "space_group": "P2/m", "share_of_atoms": 0.156, "formation_energy_eV_per_atom": -0.192, "structure_is_from": "the Materials Project"}, {"formula": "VNi2", "space_group": "Immm", "share_of_atoms": 0.094, "formation_energy_eV_per_atom": -0.226, "structure_is_from": "the Materials Project"}], "energy_above_that_mixture_meV_per_atom": 33}, "notes_on_the_results": {"notes": ["The formation energy is relative to bcc V, ferromagnetic fcc Co (lower in r²SCAN than its usual form), ferromagnetic fcc Ni and fcc Al."]}, "run_times": {"relaxation_and_ground_state": ["The learned potential PET-OMat, first guess at the structure, which DFT may not use (4 atoms): 9 s on 4 vCPUs (AMD EPYC).", "r²SCAN single point, 15 runs: from 5 s (4 atoms, 9×9×9 k-mesh, light settings) to 36 s (8 atoms, 864 k-points, spin-polarised) on 4 vCPUs (AMD EPYC), summing to 3.6 min.", "r²SCAN relaxation (4 atoms, 9×9×9 k-mesh, spin-polarised, 5 steps): 13 s on 4 vCPUs (AMD EPYC).", "r²SCAN relaxation, 3 runs (spin-polarised): from 12 s (4 atoms, 16×16×16 k-mesh, 4 steps) to 15 s (8 atoms, 392 k-points, 6 steps) on 16 vCPUs (AMD EPYC), summing to 40 s.", "r²SCAN single point with band energies, 2 runs (4 atoms, 16×16×16 k-mesh, spin-polarised): 20 s (bands at 5 k-points) and 22 s (bands at 145 k-points) on 4 vCPUs (AMD EPYC).", "Together these used 29 vCPU-minutes."]}}